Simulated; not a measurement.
{"formula": "CaCoZn11", "space_group": "C2/m", "property": "orbital make-up of the electronic states", "method": {"name": "r²SCAN, with Löwdin's projections of the states", "program": "our DFT code", "known_error": "In our tests on 61 crystals, our DFT code and VASP agreed within 0.05 eV on a centre and 1 point on a share nine times in ten, but another choice of orbitals often changes a share by 10 to 60% of itself, and typically moves a centre by 0.1 eV, or by 0.3 for an early metal's d and 0.7 for a metal's p."}, "notes": ["Our DFT code projects the states on free atoms' orbitals, made orthogonal by Löwdin's method, and our own script averages over energy, so counts and shares are approximate.", "A shell's centre is the mean energy of the middle 80% of its filled states, over all its element's atoms, and its marks are the means around their 10% and 90% points. Its count includes its share of the bonds, so a formally empty shell has one too.", "In our tests against measurement (in arXiv:1505.05245 and arXiv:2007.11150), r²SCAN put the d states of Zn and Cd 1.6 to 3.2 eV too high.", "Energies are from the Fermi level, and states are counted down to −12 eV, or −17 for Zn 3d. A shell may have gaps between its marks, so its centre is a mean and needn't be a level. Weight in a distant band can pull a mark far out, and the centre too.", "Densities of states are of both spins, and are converged to about 5%, except beside narrow peaks and in dips. Those at the Fermi level are averaged over about 0.1 eV, so beside a steep edge they take in its tail.", "The empty d shell of Ca is projected on for the shares, and not for the counts.", "The d shell of Ca is wide enough to take in part of the neighbours' states, so its weight at the Fermi level can be too high.", "The remaining notes are on the crystal's structure and ground state.", "r²SCAN puts the magnetic metals Cr, Fe and Co too low in energy beside many of their compounds, so one that has been made can seem unstable, most of all where that element is among its competing phases.", "r²SCAN can give a metal moments that are too large, or that the real one lacks, and can choose the wrong order."], "caution": "Some of these results are doubtful; see the notes after them.", "values": {"filled_shells": {"Co 3d": {"electrons_per_atom": 8.1, "centre_eV": -1.83, "lower_mark_eV": -3.4, "upper_mark_eV": -0.6}, "Zn 3d": {"electrons_per_atom": 10.0, "centre_eV": -7.72, "lower_mark_eV": -8.4, "upper_mark_eV": -7.2}}, "states_at_the_fermi_level_per_eV_per_atom": 0.35, "mean_states_per_eV_per_atom_in_ranges_from_the_fermi_level": {"−1.5 to 0 eV": 0.43, "−0.3 to 0 eV": 0.35, "0 to 0.3 eV": 0.38, "0 to 1.5 eV": 0.29}, "shares_at_the_fermi_level_percent": {"Co 3d": 23, "Ca 3d": 14, "Zn 3d": 2, "the rest": 61}, "states_at_the_fermi_level_per_eV_per_atom_of_its_element": {"Ca 3d": 0.63, "Co 3d": 1.06, "Zn 3d": 0.008}}, "structure": {"cell": {"a": 5.007, "b": 12.504, "c": 6.703, "beta": 112.04}, "sites": [["Ca", "2a", 0, 0, 0], ["Co", "2d", 0, 0.5, 0.5], ["Zn", "2c", 0, 0, 0.5], ["Zn", "4e", 0.25, 0.25, 0], ["Zn", "8j", 0.103, 0.3908, 0.2243], ["Zn", "8j", 0.1971, 0.1726, 0.3588]], "relaxed_in": "r²SCAN", "starting_structure": "a calculated one from the Alexandria database"}, "ground_state": {"method": "r²SCAN", "program": "our DFT code", "energy_above_hull_meV_per_atom": 50, "magnetic_order": "antiferromagnetic"}, "notes_on_the_results": {"notes": ["Within 1.5 eV of the Fermi level the density of states, per eV and atom and averaged over about 0.1 eV, is highest (0.53) at −1.10 eV. Within 1.5 eV of the Fermi level it is lowest (0.21) at the upper end of that range.", "The rest of the states lies in shells that aren't named, such as most elements' outer s, or in no orbital, as between the atoms. At the Fermi level it is so large that the named shells are a poor description. Most metals' empty p shells aren't projected on, so their neighbours' counts and shares take in part of that weight."]}, "run_times": {"this_property": ["Our DFT code, r²SCAN single point with density of states, 2 runs (26 atoms, 144 k-points, 924-point k-mesh for the density of states, spin-polarised): 3.5 to 3.6 min each on 16 vCPUs (AMD EPYC).", "Of these, the runs added for the analysis of the shells (methods run: r²SCAN) used 57 vCPU-minutes.", "Of these, the runs added for the analysis of the Fermi level (methods run: r²SCAN) used 57 vCPU-minutes.", "A calculation may also rest on runs that weren't added for it."]}}